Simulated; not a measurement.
{"formula": "BaAgF6", "space_group": "P-1", "property": "altermagnetism and spin splitting", "method": {"name": "r²SCAN", "program": "dft", "known_error": "Its classing of a given order agreed with a second analysis for all 137 antiferromagnets in our tests, so it is as sure as the calculated order and structure."}, "notes": ["These values belong to the calculated collinear order, which may well not be the real one, and another order would have others.", "The remaining notes are on the crystal's structure and ground state.", "r²SCAN can choose the wrong magnetic order, or give one to a crystal that really has none."], "caution": "The crystal's structure or ground state is in some doubt; see the notes after the results.", "values": {"is_altermagnet": false, "largest_spin_moment_within_a_sphere_μB": 0.38}, "structure": {"cell": {"a": 4.713, "b": 5.075, "c": 4.982, "alpha": 96.56, "beta": 98.29, "gamma": 98.62}, "sites": [["Ag", "1d", 0.5, 0, 0], ["Ba", "1g", 0, 0.5, 0.5], ["F", "2i", 0.1587, 0.7696, 0.0613], ["F", "2i", 0.269, 0.0593, 0.6672], ["F", "2i", 0.433, 0.3439, 0.2427]], "relaxed_in": "r²SCAN", "starting_structure": "a calculated one from the Alexandria database"}, "ground_state": {"method": "r²SCAN", "program": "dft", "energy_above_hull_meV_per_atom": 0, "magnetic_order": "antiferromagnetic"}, "notes_on_the_results": {"notes": ["In the calculated order, spins are parallel out to 4.71 Å, and opposed in all of the Ag–Ag pairs at 4.98 Å and in none at 5.07 Å. The real crystal's pattern can be another.", "It isn't an altermagnet, since a translation takes one spin's atoms to the other's, which makes the two spins' bands the same at every k-point. None of the orders that were searched is one.", "The remaining notes are on the crystal's structure and ground state.", "Without a U, the gap in r²SCAN of a compound with moments on an open d shell can be several times too narrow."]}}